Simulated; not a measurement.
{"formula": "Ga2SiTe", "space_group": "I-42d", "property": "lattice thermal conductivity", "of": {"temperature_K": 600}, "method": {"name": "the phonons' Boltzmann equation with three-phonon, four-phonon and isotope scattering, and wave-like tunnelling between branches, on forces from r²SCAN+rVV10", "program": "The DFT code, phono3py 4.13 and FourPhonon 1.3, with our own scripts for the force constants", "known_error": "In our test of r²SCAN near 300 K on 44 crystals that are bonded in three dimensions, it lay typically 13% above single crystals' measured values and 50% above polycrystals', and one in ten was off by a factor of 2."}, "notes": ["The crystal is taken as perfectly ordered, and any mixing of its elements on one kind of site, as in a solid solution, would usually lower the conductivity, and greatly if their masses differ widely.", "The conductivity is a mean over directions, for the perfect lattice as it is at 0 K, whether or not that survives to this temperature.", "The force constants were fitted to the forces in 140 randomly displaced supercells, with Born charges found by perturbation theory with r²SCAN.", "The strongest bonds set the cubic forces' share, which says little of a loosely held atom.", "The carriers' medians are weighted by the heat that each mode carries, and that of the free path needn't be the product of the other two. These medians follow whichever modes still carry the heat, so more scattering can raise them.", "Branches are counted from the lowest at each wavevector.", "The phonons' mesh has 1,210 wavevectors, and a listed mode's share of the heat is that of all its equivalent wavevectors together. The modes nearest Γ also stand for the longer waves that the mesh misses, so their shares, and those of the lowest frequencies, depend on the mesh. The four-phonon rates are sampled at random, so the lifetime and share of a mode that is scattered mostly that way can be far off.", "Tunnelling between branches is in the conductivity, and is left out of the shares of the heat and of the medians.", "The grains' walls are taken to scatter every phonon. The values by axis within one grain have the bulk crystal's tunnelling.", "Wavevectors q are in the reciprocal axes of the conventional cell.", "The values leave out spin–orbit coupling.", "The remaining notes are on the crystal's structure and ground state.", "Without spin–orbit coupling, a narrow gap in r²SCAN+rVV10 of a compound of Sb, Te, Hg or Tl can be too wide as well as too narrow.", "With spin–orbit coupling a gap in r²SCAN+rVV10 is usually too narrow, so it needn't be nearer the real one than the gap without."], "structure": {"cell": {"a": 5.882, "c": 11.786}, "sites": [["Ga", "8d", 0.2003, 0.25, 0.125], ["Si", "4a", 0, 0, 0], ["Te", "4b", 0, 0, 0.5]], "relaxed_in": "r²SCAN+rVV10", "starting_structure": "a calculated one from the Alexandria database"}, "values": {"conductivity_W_per_m_K": 5.5, "conductivity_by_axis_W_per_m_K": {"a": 5.8, "b": 5.8, "c": 5.1}, "isotopically_pure_conductivity_W_per_m_K": 5.6, "conductivity_in_100_nm_grains_W_per_m_K": 3.1, "conductivity_by_axis_within_one_100_nm_grain_W_per_m_K": {"a": 3.4, "b": 3.4, "c": 2.7}, "frequency_below_which_heat_is_carried_in_100_nm_grains_cm-1": {"50%": 55, "90%": 120}, "percent_of_heat_by_the_lowest_three_branches_in_100_nm_grains": 61, "lattice_thermal_diffusivity_mm2_per_s": 3.5, "isochoric_heat_capacity_MJ_per_m3_K": 1.59, "heat_carriers": {"median_free_path_nm": 74, "median_speed_km_per_s": 2.2, "median_lifetime_ps": 29, "percent_of_heat_capacity_that_carries_half_the_heat": 0.92}, "frequency_below_which_heat_is_carried_cm-1": {"50%": 41, "90%": 102}, "percent_of_heat_by_frequency_cm-1": {"0 to 20": 11, "20 to 40": 37, "40 to 60": 26, "60 to 80": 12, "80 to 100": 5, "100 to 120": 4, "120 to 140": 3, "over 140": 3}, "percent_of_heat_by_branch": {"1": 32, "2": 20, "3": 24, "4": 4, "5": 4, "6": 3, "7 to 24": 13}, "modes_that_carry_the_most_heat": [{"branch": 3, "at": "q = (1/11, 0, 0)", "equivalent_wavevectors": 4, "frequency_cm-1": 23, "speed_km_per_s": 4.3, "lifetime_ps": 150, "percent_of_heat": 6.1}, {"branch": 1, "at": "q = (1/11, 0, 1/5)", "equivalent_wavevectors": 8, "frequency_cm-1": 17, "speed_km_per_s": 2.2, "lifetime_ps": 260, "percent_of_heat": 5.0}, {"branch": 3, "at": "q = (1/11, 0, 1/5)", "equivalent_wavevectors": 8, "frequency_cm-1": 36, "speed_km_per_s": 4.5, "lifetime_ps": 43, "percent_of_heat": 3.4}, {"branch": 3, "at": "q = (0, 0, 1/5)", "equivalent_wavevectors": 2, "frequency_cm-1": 25, "speed_km_per_s": 4.4, "lifetime_ps": 120, "percent_of_heat": 2.8}, {"branch": 1, "at": "q = (2/11, 1/11, 1/5)", "equivalent_wavevectors": 16, "frequency_cm-1": 30, "speed_km_per_s": 2.4, "lifetime_ps": 66, "percent_of_heat": 2.2}, {"branch": 1, "at": "q = (1/11, 1/11, 0)", "equivalent_wavevectors": 4, "frequency_cm-1": 15, "speed_km_per_s": 2.1, "lifetime_ps": 260, "percent_of_heat": 2.1}, {"branch": 3, "at": "q = (1/11, 1/11, 0)", "equivalent_wavevectors": 4, "frequency_cm-1": 35, "speed_km_per_s": 4.6, "lifetime_ps": 45, "percent_of_heat": 1.8}, {"branch": 1, "at": "q = (2/11, 0, 1/5)", "equivalent_wavevectors": 8, "frequency_cm-1": 28, "speed_km_per_s": 2.5, "lifetime_ps": 86, "percent_of_heat": 1.6}], "heat_capacity_weighted_anharmonic_linewidth_percent_of_frequency": 1.5, "cubic_forces_at_classical_thermal_displacements_percent_of_harmonic": 25, "four_phonon_percent_of_heat_carrying_phonons_scattering": 18, "tunnelling_percent_of_conductivity": 2}, "ground_state": {"method": "r²SCAN+rVV10", "program": "dft", "energy_above_hull_meV_per_atom": 28, "magnetic_order": "none"}, "notes_on_the_results": {"notes": ["The conductivity would be 24% higher without four-phonon scattering, and unchanged in the relaxation-time approximation.", "Our own correction for the longest sound waves, which phono3py's mesh samples poorly, gives 12% of the conductivity.", "Tunnelling isn't calculated again for the mean values without four-phonon scattering, with one isotope of each element and in grains, but is held at 0.13 W/(m K).", "By the fitted force constants, the lowest optical mode at Γ is 62 cm⁻¹, moving the atoms mostly perpendicular to c, with 55% of its kinetic energy on Ga and 42% on Te; and the lowest mode of the waves that double the cell, at q = (1/2, 1/2, 0), is 48 cm⁻¹, moving the atoms mostly perpendicular to c, with 49% of its kinetic energy on Ga and 44% on Te.", "A separate calculation of its harmonic spectrum, by frozen waves, found no imaginary mode at its own wavevectors."]}, "run_times": {"this_property": ["Drawing of randomly displaced supercells: 1 s on 4 vCPUs (AMD EPYC).", "r²SCAN+rVV10 single point, 39 runs: from 8 s (24 atoms, 9 k-points) to 83 s (40 atoms, 16 k-points) on 4 vCPUs, summing to 15 min.", "r²SCAN+rVV10 single point, 105 runs: from 6 s (32 atoms, 9 k-points) to 35 s (40 atoms, 12 k-points) on 16 vCPUs, summing to 23 min.", "r²SCAN DFPT permittivity and Born charges with their ground state (8 atoms, 147 k-points, 8×8×8 k-mesh for the density and further k-points of its own for the field's response): 2.3 min on 4 vCPUs (AMD EPYC 9R45).", "phono3py and FourPhonon, phonon Boltzmann transport with three-phonon scattering and randomly sampled four-phonon processes, after a fit of force constants to given forces (8 atoms, 1,210 three-phonon q-points): 2.9 min on 16 vCPUs (AMD EPYC).", "Together these used 8.0 vCPU-hours."]}}